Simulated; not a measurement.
{"formula": "V2O5", "space_group": "Pnma", "property": "effective masses", "method": {"name": "r²SCAN+rVV10 without spin–orbit coupling or phonons, as the bare bands' conductivity masses, averaged over each edge's carriers at 300 K", "program": "The DFT code and BoltzTraP2 26.3.1"}, "notes": ["The layers lie in the bc plane.", "A carrier's mass is the harmonic mean over directions.", "The distance to the next band is the least at one k-point, among the states within 0.1 eV of the edge.", "Coordinates of k are in the reciprocal axes of the conventional cell.", "The remaining notes are on the crystal's structure and ground state.", "A crystal with this formula and space group has been made, but this one began from another, predicted structure, and needn't have the same arrangement of atoms.", "In our tests on thirteen oxides of pentavalent V, the gap in r²SCAN was from 13% narrower than the measured one to 30% wider, and more often wider."], "caution": "Some of these results are doubtful; see the notes after them.", "structure": {"cell": {"a": 9.038, "b": 5.846, "c": 7.62}, "sites": [["V", "4c", 0.079, 0.25, 0.1822], ["V", "4c", 0.3211, 0.25, 0.8452], ["O", "4c", 0.192, 0.25, 0.7076], ["O", "4c", 0.2435, 0.25, 1.0592], ["O", "4c", 0.4378, 0.25, 0.4423], ["O", "8d", 0.0757, 0.4958, 0.316]], "relaxed_in": "r²SCAN+rVV10", "starting_structure": "a calculated one from the Materials Project"}, "values": {"electron_mass_mₑ": 3.8, "electron_masses_by_direction_mₑ": {"along b": 1.4, "along c": 16, "along a": 27}, "electron_mass_within_layers_mₑ": 2.6, "electron_density_of_states_mass_mₑ": 11, "effective_density_of_conduction_states_at_300_K_per_cm3": 9.3e+20, "conduction_bottom_at": "near k = (0, 0.39, 0)", "distance_to_the_next_conduction_band_eV": 0.0, "hole_mass_mₑ": 3.2, "hole_masses_by_direction_mₑ": {"along b": 2.1, "along a": 3.6, "along c": 5.3}, "hole_mass_within_layers_mₑ": 3.1, "hole_density_of_states_mass_mₑ": 3.1, "effective_density_of_valence_states_at_300_K_per_cm3": 1.4e+20, "valence_top_at": "Γ", "distance_to_the_next_valence_band_eV": 0.04}, "ground_state": {"method": "r²SCAN+rVV10", "program": "dft", "energy_above_hull_meV_per_atom": 55, "magnetic_order": "none"}, "notes_on_the_results": {"notes": ["The remaining notes are on the crystal's structure and ground state.", "The crystal's relaxation moved far from the starting structure.", "The crystal lies 55 meV per atom above another structure of this formula, one from our own calculations in space group P4/n.", "Another structure of this formula, a measured one (COD 2020756) in space group Pmmn, lies 42 meV per atom below the crystal."], "on_the_method": {"known_error": "We have no test on bands as narrow as its electrons' and holes', whose masses depend strongly on the functional, and whose real carriers often hop as small polarons."}}, "run_times": {"this_property": ["r²SCAN+rVV10 single point with band energies, 6 runs (28 atoms, 24 k-points): from 13 s (bands at 36 k-points) to 33 s (bands at 320 k-points) on 16 vCPUs (AMD EPYC), summing to 2.3 min.", "BoltzTraP2, band interpolation and Boltzmann transport (28 atoms, 12 bands, 710 irreducible k-points): 15 s on 4 vCPUs (AMD EPYC).", "Together these used 38 vCPU-minutes."]}}